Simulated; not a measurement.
{"formula": "V0.25Ti0.75O2", "space_group": "C2/m", "property": "random alloy", "of": {"alloy": "V1-xTixO2", "x": 0.75}, "method": {"name": "r²SCAN+U (U = 1 eV on V and 1.4 eV on Ti) on a special quasirandom cell of 60 atoms, at 0 K and without the entropy of mixing; the gap is HSE06's without spin–orbit coupling, from that cell's highest filled level to its lowest empty one", "program": "The DFT code, and icet 4.0 for the arrangement", "known_error": "In our tests on seven magnetic oxides of Ti or V, HSE06's gap was 0.9 to 2.2 eV wider than the measured one."}, "notes": ["The gap is that of one small arrangement, whose outermost levels may lie on a few atoms, so it can differ in a larger cell.", "HSE06 can hold up the moments of an open d shell, and open a false gap in a compound that is really a metal, or make a real gap far too wide.", "r²SCAN+U can choose the wrong magnetic order for an end member, or give one to a crystal that really has none.", "The distances are means over each shared site's 5 or 6 nearest atoms.", "V is spread evenly over 2 kinds of site, though real atoms may prefer one.", "The formation energy is relative to V's fitted energy, Ti's fitted energy and O₂'s fitted energy.", "The TiO₂ on the hull lies 8 meV per atom below its usual form, which is in space group P4_2/mnm (COD 9001681)."], "caution": "Some of these results are doubtful; see the notes after them.", "values": {"band_gap_eV": 2.49, "mixing_energy_meV_per_atom": 5.4, "interaction_parameter_eV_per_shared_site": 0.087, "formation_energy_eV_per_atom": -3.08, "net_spin_moment_μB_per_atom": 0.08, "mean_sizes_of_spin_moments_in_atomic_spheres_μB": {"V": 0.75}, "density_g_per_cm3": 3.77, "volume_Å3_per_atom": 11.83, "volume_above_vegards_law_percent": 0.2, "mean_nearest_neighbour_distances_Å": {"V–O": 1.92, "Ti–O": 1.95}}, "structure": {"cell": {"a": 12.211, "b": 3.728, "c": 6.526, "beta": 107.05}, "sites": [[{"V": 0.25, "Ti": 0.75}, "4i", 0.1008, 0, 0.2027], [{"V": 0.25, "Ti": 0.75}, "4i", 0.1944, 0, 0.7797], ["O", "4i", 0.0582, 0, 0.872], ["O", "4i", 0.1328, 0, 0.5049], ["O", "4i", 0.264, 0, 0.1525], ["O", "4i", 0.3615, 0, 0.7931]], "relaxed_in": "r²SCAN+U", "starting_structure": "one between the relaxed VO2 and TiO2, both begun in the structure of VO2, which is a measured one from the Crystallography Open Database"}, "ground_state": {"method": "r²SCAN+U", "program": "dft", "energy_above_hull_meV_per_atom": 12}, "notes_on_the_results": {"notes": ["Those differ slightly, which adds to the error of any difference between the runs, and can by itself fail a check.", "By a learned potential, VO2 would distort in this structure and gain 1 meV per atom. Its energy and volume leave that out, while the alloy's cell was free to distort, so the mixing energy may be too low, and the departure from Vegard's law may be the distortion's.", "Among measured and predicted phases the hull is of TiO2 (I4_1/amd) and VO2 (P2_1/c), and lies 7 meV per atom below the end members in this structure, from which the mixing energy is taken.", "The cell's spins were started in the ferromagnetic order that was found for VO2, with its ions' orbitals filled as in the end members. No other start was tried, so a lower state may exist, and a real alloy's spins may be disordered. The mixing energy is taken from each end member's own lowest state, which for TiO2 has no moments.", "A U can give moments to a compound with one d electron that really has none, as it does the metal SrVO₃, and VO₂, whose ions really pair. An end member here has similarly small moments, so the alloy's values may share that doubt.", "The structure is the supercell's average, in VO2's symmetry, and the atoms lie up to 0.09 Å from its sites. A learned potential took the relaxation's first steps, and DFT finished it.", "Another structure of this formula, one from the Materials Project in space group P6_3mc, lies 111 meV per atom above the crystal."]}, "run_times": {"this_property": ["r²SCAN+U single point, 33 runs (spin-polarised): from 4 s (12 atoms, 72 k-points) to 90 s (24 atoms, 384 k-points) on 16 vCPUs, summing to 14 min.", "r²SCAN+U single point, 10 runs (12 atoms): from 8 s (36 k-points, spin-polarised, light settings) to 39 s (72 k-points, spin-polarised) on 4 vCPUs, summing to 2.6 min.", "r²SCAN+U search for the lowest filling of the orbitals, 3 runs (12 atoms, 16 k-points, spin-polarised, light settings): 6 to 44 s each on 4 vCPUs (AMD EPYC), summing to 91 s.", "r²SCAN+U relaxation, 3 runs (12 atoms, spin-polarised): from 38 s (120 k-points, 8 steps) to 92 s (128 k-points, 15 steps) on 4 vCPUs (AMD EPYC), summing to 3.5 min.", "r²SCAN+U relaxation (12 atoms, 756 k-points, spin-polarised, 6 steps): 7 s on one H100 GPU.", "r²SCAN+U relaxation, 5 runs (spin-polarised): from 44 s (12 atoms, 768 k-points, 5 steps) to 94 s (24 atoms, 80 k-points, 13 steps) on 16 vCPUs (AMD EPYC), summing to 6.0 min.", "r²SCAN+U single point with band energies, 2 runs (12 atoms, 768 k-points, spin-polarised): 29 s (bands at 11 k-points) and 41 s (bands at 463 k-points) on 16 vCPUs (AMD EPYC).", "r²SCAN+U single point with band energies (12 atoms, 768 k-points, bands at 62 k-points, spin-polarised): 80 s on 4 vCPUs (AMD EPYC 9R45).", "The learned potential PET-MAD, first guess at the structure, which DFT may not use (12 atoms): 19 s on 4 vCPUs (Intel Xeon).", "r²SCAN+U single point, 3 runs (12 atoms): from 10 s (72 k-points, spin-polarised) to 17 s (270 k-points) on 4 vCPUs, summing to 43 s.", "r²SCAN+U relaxation, 2 runs (12 atoms, 6 steps): 13 s (36 k-points) and 16 s (72 k-points) on 4 vCPUs (Intel Xeon).", "r²SCAN+U relaxation, 3 runs (60 atoms, spin-polarised, 7 steps): from 6.2 min (64 k-points) to 19 min (144 k-points) on 16 vCPUs (AMD EPYC), summing to 35 min.", "r²SCAN+U single point with band energies, 3 runs: from 8 s (12 atoms, 270 k-points, bands at 142 k-points) to 9.0 min (60 atoms, 144 k-points, bands at 140 k-points, spin-polarised) on 16 vCPUs (AMD EPYC), summing to 17 min.", "r²SCAN+U single point with band energies, 2 runs (12 atoms, 270 k-points): 20 s (bands at 26 k-points) and 21 s (bands at 31 k-points) on 4 vCPUs (Intel Xeon).", "The learned potential PET-OMat, relaxations of the shaken end members, with the choice of their supercell (60 atoms): 27 s on 4 vCPUs (Intel Xeon).", "icet and the learned potential PET-OMat, search for a special quasirandom structure, and its relaxation to start DFT from (60 atoms): 28 s on 4 vCPUs (Intel Xeon).", "r²SCAN+U single point (60 atoms, 144 k-points, spin-polarised): 16 min on 32 vCPUs (AMD EPYC).", "HSE06 single point with band energies (60 atoms, 12 k-points, bands at 3 k-points, spin-polarised): 3.4 min on 32 vCPUs (AMD EPYC).", "Together these used 31 vCPU-hours and 7 s of an H100.", "Its runs, timed or not, include those on its pure end members."]}}